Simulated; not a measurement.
{"formula": "Y3Zn3Ge", "space_group": "Imm2", "property": "magnetic ground state among collinear orders", "method": {"name": "r²SCAN", "program": "dft", "known_error": "On metals with no moment on V to Ni or in an f shell in our tests, it told rightly whether a magnet has a net moment or is an antiferromagnet in 4 of 7, gave moments to 7 of 18 that have no magnetic order, and made weak magnets' moments several times too large. Its competing phases and elements may have used any of our builds. Put on one zero, their energies agreed within 0.13 meV per atom in nine of ten, but about one magnetic run in fifty ended in another state."}, "notes": ["The moments are spins alone, and a site's is that within a sphere whose radius is about 0.4 of its atom's shortest bond.", "A label such as Y1 counts that element's sites, in the structure's order.", "r²SCAN can give a metal moments that are too large, or that the real one lacks, and can choose the wrong order."], "caution": "Some of these results are doubtful; see the notes after them.", "values": {"magnetic_order": "antiferromagnetic", "kind_of_order_is_decided_in_this_method": false, "net_moment_μB_per_formula_unit": 0.0, "site_moments_μB": {"Y1": [0.14, -0.14], "Y2": [0.14, -0.14]}, "list_of_orders": [{"order": "parallel spins", "energy_meV_per_magnetic_atom": 0}, {"order": "the ground state's order (spins opposed in all of the Y1–Y2 pairs at 7.04 Å)", "energy_meV_per_magnetic_atom": 2.0}, {"order": "no moments", "energy_meV_per_magnetic_atom": 27}]}, "structure": {"cell": {"a": 4.025, "b": 4.125, "c": 18.788}, "sites": [["Y", "2a", 0, 0, 0], ["Y", "2a", 0, 0, 0.375], ["Y", "2b", 0, 0.5, 0.1799], ["Zn", "2a", 0, 0, 0.5437], ["Zn", "2a", 0, 0, 0.8261], ["Zn", "2b", 0, 0.5, 0.7516], ["Ge", "2b", 0, 0.5, 0.6213]], "relaxed_in": "r²SCAN", "starting_structure": "a calculated one from the Alexandria database"}, "ground_state": {"method": "r²SCAN", "program": "dft", "energy_above_hull_meV_per_atom": 98}, "notes_on_the_results": {"notes": ["By their coarse meshes of k-points, the list's energies can be several meV off.", "The magnetic order is undecided, since the lowest states are too close to rank with confidence. One of them has a net moment of 0.8 μB per formula unit, and the values are for another. Spins are parallel out to 6.92 Å, and opposed in all of the Y1–Y2 pairs at 7.05 Å and in none of the Y1–Y1 pairs at 8.05 Å. The spins form (001) layers 2.4 to 7.0 Å apart, two up and two down.", "This is the lowest state found from 12 collinear starts. The list's distances and energies, per magnetic atom, are from rougher runs with fewer k-points, on the structure relaxed from parallel spins. With the two compared states relaxed and with the full k-points, this state lies 0.6 meV per magnetic atom below parallel spins. The atoms that count as magnetic here are 2/3 of the Y."]}}